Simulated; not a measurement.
{"formula": "ZnSiF6·6H2O", "space_group": "R-3", "property": "refractive index and optical absorption", "method": {"name": "r²SCAN+rVV10 by independent particles, moved to HSE06's gap, without excitons, local fields, phonons or spin–orbit coupling", "program": "dft", "known_error": "In our tests on three crystals of molecules or rare-gas atoms the refractive index was 6 to 9% too high, partly because their relaxed cells are denser than the measured ones."}, "notes": ["The onsets rest on HSE06's gap, which is too narrow in such crystals, and leave out excitons, which lower a real edge and so take back much of that error, or reverse it. In our two tests, that gap lay 0.3 and 0.4 eV above the measured edge of absorption.", "The remaining notes are on the crystal's structure and ground state.", "In a crystal of molecules, the gap in r²SCAN+rVV10 was typically 35 to 45% narrower than by G₀W₀ in our tests."], "caution": "The crystal's structure or ground state is in some doubt; see the notes after the results.", "values": {"refractive_index_at_long_wavelengths": 1.41, "electronic_permittivity": 1.98, "refractive_index_at_589_nm": 1.41, "refractive_index_at_589_nm_by_polarisation": {"across c": 1.41, "along c": 1.42}, "birefringence_at_long_wavelengths": 0.01, "birefringence_at_589_nm": 0.01, "abbe_number": 110, "onset_of_direct_absorption_at_1_per_μm_eV": 8.19, "onset_above_band_gap_eV": 0.79, "onset_of_direct_absorption_at_10_per_μm_eV": 9.97, "direct_absorption_at_589_nm_per_μm": 0, "efficiency_of_an_ideal_solar_cell_0.5_μm_thick_by_direct_absorption_percent": 0.0}, "measured": ["Measured: refractive index 1.3824.", "Measured: refractive index 1.3824 (at 589 nm, in the basal plane, 298 K).", "Measured: refractive index 1.3956 (at 589 nm, along c, 298 K).", "Measured: refractive index 1.3824 (trigonal, I6_1 type, at 589 nm, in the basal plane).", "Measured: refractive index 1.3956 (trigonal, I6_1 type, at 589 nm, along c).", "Measured: refractive index 1.386 (hexagonal, single crystal, at 486.1 nm, in the basal plane)."], "structure": {"cell": {"a": 9.125, "c": 9.337}, "sites": [["Zn", "3a", 0, 0, 0], ["H", "18f", 0.0336, 0.1943, 0.7759], ["H", "18f", 0.0351, 0.5588, 0.791], ["Si", "3b", 0, 0, 0.5], ["O", "18f", 0.0035, 0.8138, 0.1255], ["F", "18f", 0.1188, 0.1711, 0.6045]], "relaxed_in": "r²SCAN+rVV10", "starting_structure": "a calculated one from the Materials Project"}, "ground_state": {"method": "r²SCAN+rVV10", "program": "dft", "energy_above_hull_meV_per_atom": 0, "magnetic_order": "none"}, "notes_on_the_results": {"notes": ["Every transition is moved up by 1.72 eV, which makes the least direct gap 7.72 eV, as in HSE06. The band gap in HSE06 is 7.40 eV, and without phonons nothing is absorbed between the two.", "The transition across r²SCAN+rVV10's least direct gap, at Γ, is forbidden or nearly so: its Kane energy 2|p|²/m is under 0.01 eV. The first transition at that point whose mean Kane energy is 1 eV or more lies 0.47 eV higher.", "Direct absorption that is under 1 per μm, but can still matter in a thick piece, begins at the least direct gap of 7.72 eV.", "Some polarisation reaches 1 per μm at 8.17 eV, and at 8.89 eV all of them do, a spread of 0.72 eV. By axis, it is first reached at 8.17 eV across c and 8.89 eV along c.", "The remaining notes are on the crystal's structure and ground state.", "The crystal's relaxation moved far from the starting structure."]}, "run_times": {"this_property": ["HSE06 single point with band energies (26 atoms, 3×3×3 k-mesh, bands at 3 k-points): 18 s on 16 vCPUs (Intel Xeon).", "r²SCAN+rVV10 single point with independent-particle optics (26 atoms, 81 k-points, 115 bands, k·p interpolation between the k-points): 75 s on 4 vCPUs (Intel Xeon).", "r²SCAN+rVV10 single point with independent-particle optics (26 atoms, 81 k-points, 1 k-point for the optics, 44 empty bands): 43 s on 4 vCPUs (Intel Xeon).", "Together these used 13 vCPU-minutes."]}}